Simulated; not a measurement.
{"formula": "Ag2SnSe3", "space_group": "Imm2", "property": "point defect", "of": {"defect": "Ag vacancy"}, "method": {"name": "r²SCAN+rVV10 supercell at one k-point, searched from several starting structures in PBEsol, corrected for its size, and set against HSE06's band edges", "program": "VASP 6.6.1, with our DFT code for the band edges and the permittivity, and pydefect 0.10.1 for the correction", "known_error": "This sort of defect wasn't checked systematically, but donors' levels deeper than 0.1 eV were 0.4 eV from measured ones on average, and anion vacancies' 0.6 eV; formation energies were 0.5 eV off for Schottky and Frenkel pairs, nearly all in halides, and a like calculation of neutral oxygen vacancies was 0.8 eV off; those tests had no host whose gap r²SCAN closes."}, "notes": ["Charges from +1 to −1 were calculated, in a supercell of 48 atoms whose images lie 10.4 Å apart. There, at one mean-value k-point, away from Γ, VASP relaxed six defect structures with PBEsol, and then, with r²SCAN+rVV10, the best at each charge that the defect held. A relaxation stops, often at its first step in the second functional, once it is predicted to gain under 4 meV more in the first or 8 meV in the second, and that gain is counted. One that runs out of steps may have up to 50 meV left. The size correction (after Kumagai and Oba) uses a static permittivity of 10.0 to 13.0 by axis, from our DFT code's perturbation theory with r²SCAN. That functional gives this crystal next to no gap, so the permittivity is a rough one, from a coarse k-mesh that avoids the points of high symmetry, and with the response to a field in HSE06.", "The values leave out spin–orbit coupling.", "The remaining notes are on the crystal's structure and ground state.", "r²SCAN+rVV10 puts Cu's and Ag's filled d levels too high, so such a compound's gap is typically 0.6 to 1.1 eV too narrow, and can close."], "caution": "Some of these results are doubtful; see the notes after them.", "structure": {"cell": {"a": 4.216, "b": 12.638, "c": 6.156}, "sites": [["Ag", "4d", 0, 0.3357, 0], ["Sn", "2a", 0, 0, 0.0338], ["Se", "2b", 0, 0.5, 0.2707], ["Se", "4d", 0, 0.1679, 0.2512]], "relaxed_in": "r²SCAN+rVV10", "starting_structure": "a calculated one from the Open Quantum Materials Database"}, "values": {"host_band_gap_eV": 0.11, "stable_charges": [0, -1], "transition_levels": [{"charges": "0/-1", "above_valence_band_eV": 0.08, "below_conduction_band_eV": 0.03, "kind": "shallow acceptor"}], "formation_energy_with_fermi_level_at_valence_band_top_eV": {"0": 0.45, "-1": 0.53}, "formation_energy_with_fermi_level_in_mid_gap_eV": 0.45, "growth_for_these_energies": {"favours_the_defect": "most", "chemical_potentials_from_elements_at_0_K_eV": {"Ag": -0.17}, "in_equilibrium_with": ["the phases into which the crystal would decompose, in its place", "solid SnSe₂ from the Materials Project", "solid AgSe₂ (structure by analogy)"]}, "opposite_growth": {"chemical_potentials_from_elements_at_0_K_eV": {"Ag": -0.1}, "in_equilibrium_with": ["the phases into which the crystal would decompose, in its place", "solid Ag₈SnSe₆ from the Materials Project", "solid AgSnSe₂ from the Materials Project"], "adds_to_formation_energy_eV": 0.07}}, "ground_state": {"method": "r²SCAN+rVV10", "program": "our DFT code", "energy_above_hull_meV_per_atom": 34, "magnetic_order": "none"}, "notes_on_the_results": {"notes": ["Aligned by the mean electrostatic potential, HSE06's valence-band top lies 0.35 eV below r²SCAN+rVV10's, and its conduction-band bottom 0.19 eV below r²SCAN+rVV10's, whose bands overlap by 0.05 eV with the supercell's settings. Since its bands meet or nearly do, r²SCAN+rVV10's edges needn't be the same states as HSE06's, so whatever rests on them is rough. Unless it is said below, a deep level stays put while those edges move, so its depth changes by that edge's shift.", "The level (0/−1) is shallow: no deeper state of its hole was found by a search that began in PBEsol, and a hydrogen-like model with a calculated band mass of 0.76 free-electron masses binds it by roughly 0.084 eV.", "At a charge of −1, its 4 nearest Se (at first 2.61 to 2.66 Å away) move about 0.3 Å inwards.", "These energies put the crystal 34 meV per atom above its competing phases of other formulas, so it is taken as level with them, which narrows the chemical potentials' range or fixes them.", "The level (0/−1) lies so near the conduction-band bottom that the charge −1 may not be stable. With so narrow a gap in r²SCAN the bands are far from parabolic, so the band mass is rough, and so is a shallow level's depth.", "The remaining notes are on the crystal's structure and ground state.", "Another structure of this formula, one built by analogy in space group Cc, lies 16 meV per atom below the crystal."]}, "run_times": {"this_property": ["Our DFT code, r²SCAN single point, 2 runs (6 atoms): 8 s (72 k-points) and 24 s (540 k-points) on 4 vCPUs (AMD EPYC).", "Our DFT code, r²SCAN single point with band energies, 2 runs (6 atoms, 320 k-points): 13 s (bands at 210 k-points) and 27 s (bands at 711 k-points) on 16 vCPUs (AMD EPYC).", "Our DFT code, r²SCAN single point with band energies, 3 runs (6 atoms): from 12 s (135 k-points, bands at 4 k-points) to 23 s (320 k-points, bands at 36 k-points) on 4 vCPUs (AMD EPYC), summing to 56 s.", "Our DFT code, HSE06 single point with band energies, 3 runs (6 atoms, 135 k-points): from 2.1 min (bands at 5 k-points) to 2.4 min (bands at 7 k-points) on 16 vCPUs (AMD EPYC), summing to 6.8 min.", "Our DFT code, HSE06 single point (6 atoms, 135 k-points): 65 s on 16 vCPUs (AMD EPYC).", "Our DFT code, r²SCAN DFPT permittivity and Born charges with their ground state, stopped by an error (6 atoms, 48 k-points): 80 s on 16 vCPUs (AMD EPYC).", "Our DFT code, HSE06 DFPT permittivity and Born charges with their ground state (6 atoms, 48 k-points): 24 min on 16 vCPUs (AMD EPYC).", "Our DFT code, r²SCAN DFPT Γ-point phonons with their ground state (6 atoms, 48 k-points): 8.5 min on 4 vCPUs (AMD EPYC).", "pydefect, finite-size charge corrections, 5 runs: 2 to 3 s each on 4 vCPUs (AMD EPYC), summing to 14 s.", "Its runs, timed or not, include those on the perfect crystal, and any on an element, but not those behind its hull of competing phases."]}}